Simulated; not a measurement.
{"formula": "HgVSeS", "space_group": "R3m", "property": "relaxed structure and formation energy", "method": {"name": "r²SCAN+rVV10", "program": "our DFT code", "known_error": "On layered crystals in our tests, it missed measured formation enthalpies by 0.08 eV per atom and volumes by 1.9% on average. Its competing phases and elements may have used any of our builds. Put on one zero, their energies agreed within 0.13 meV per atom in nine of ten, but about one magnetic run in fifty ended in another state."}, "notes": ["A learned potential took the relaxation's first steps, and DFT finished it. No distortion of lower symmetry was looked for, except any that an order of spins or orbitals brings, so the crystal may be unstable against one.", "The values with spin–orbit coupling rest on a further run, with no atom moved and the spins started along c. All the others leave it out. In our tests on six compounds, our DFT code and VASP differed by 0.01 eV per atom on average in the coupling's effect on the formation energy.", "The hull is built from a list of measured and predicted phases of these elements, in the same method. Most of those were relaxed by a learned potential and then loosely by DFT, which in a few left the potential's cell as it was.", "In our tests the cohesive energies of 22 transition metals missed by 0.4 eV per atom on average, and a compound carries its elements' errors in proportion.", "The states at the Fermi level are averaged over about 0.1 eV.", "Our list of phases has no other structure of this formula, so none was compared.", "Without a U, r²SCAN+rVV10 can turn an insulating sulfide or selenide with moments into a metal, as r²SCAN did GaV₄S₈ in our tests, though most such metals had no gap in HSE06 either.", "r²SCAN+rVV10 can give a metal moments that are too large, or that the real one lacks, and can choose the wrong order."], "caution": "Some of these results are doubtful; see the notes after them.", "values": {"formation_energy_eV_per_atom": -0.704, "energy_above_hull_meV_per_atom": 113, "cohesive_energy_eV_per_atom": 3.57, "band_gap_eV": 0.0, "states_at_fermi_level_per_eV_per_atom": 0.35, "unenhanced_sommerfeld_coefficient_mJ_per_K2_per_mol_of_atoms": 0.82, "density_g_per_cm3": 7.22, "volume_Å3_per_atom": 20.84, "magnetic_order": "ferromagnetic", "kind_of_order_is_decided_in_this_method": false, "net_moment_μB_per_formula_unit": 0.94, "formation_energy_with_spin_orbit_eV_per_atom": -0.691, "band_gap_with_spin_orbit_eV": 0.0, "states_at_fermi_level_with_spin_orbit_per_eV_per_atom": 0.35, "dimensions_of_bonding": 2, "is_polar": true, "nearest_neighbours_Å": {"V–S": 2.35, "V–Se": 2.49, "Hg–Hg": 3.24}, "neighbours": {"Hg": "6 Hg at 3.24 Å", "V": "3 S at 2.35 Å, 3 Se at 2.49 Å and 6 V at 3.24 Å [VS₃Se₃ trigonal prism]", "Se": "3 V at 2.49 Å", "S": "3 V at 2.35 Å"}, "lowest_mixture_of_other_formulas": [{"formula": "V3S4", "space_group": "C2/m", "share_of_atoms": 0.438, "formation_energy_eV_per_atom": -1.323, "structure_is_from": "the Materials Project"}, {"formula": "HgSe", "space_group": "P3_221", "share_of_atoms": 0.333, "formation_energy_eV_per_atom": -0.254, "structure_is_from": "the Materials Project"}, {"formula": "V3Se4", "space_group": "C2/m", "share_of_atoms": 0.146, "formation_energy_eV_per_atom": -1.055, "structure_is_from": "the Materials Project"}, {"formula": "Hg", "share_of_atoms": 0.083}], "energy_above_that_mixture_meV_per_atom": 113}, "structure": {"cell": {"a": 3.241, "c": 27.488}, "sites": [["Hg", "3a", 0, 0, 0], ["V", "3a", 0, 0, 0.1742], ["Se", "3a", 0, 0, 0.448], ["S", "3a", 0, 0, 0.5594]], "relaxed_in": "r²SCAN+rVV10", "before_relaxation": {"source": "a calculated one from the Alexandria database", "space_group": "Cm", "cell": {"a": 5.595, "b": 3.276, "c": 10.113, "beta": 105.75}, "sites": [["Hg", "2a", 0, 0, 0], ["V", "2a", 0.469, 0, 0.4719], ["Se", "2a", 0.8864, 0, 0.6415], ["S", "2a", 0.7314, 0, 0.3251]]}}, "notes_on_the_results": {"notes": ["The crystal's relaxation moved far from the starting structure.", "The crystal's relaxation began in space group Cm with 4 atoms in the primitive cell, and ended within 0.03 Å of the higher symmetry of space group R3m.", "Through its 3 Se and 3 S, V shares edges with 6 V. That count leaves out Hg.", "The strongest bonds, judged by their lengths, form layers, and the shortest contact between those is Hg–S at 3.49 Å.", "The formation energy is relative to solid Hg, bcc V, trigonal Se and orthorhombic S₈.", "The HgSe in the mixture lies 24 meV per atom below its usual form, which is in space group F-43m (COD 9000047).", "The magnetic order is undecided, since the lowest states are too close to rank with confidence."]}, "run_times": {"relaxation_and_ground_state": ["The learned potential PET-OMat, first guess at the structure, which DFT may not use (4 atoms): 8 s on 4 vCPUs (AMD EPYC).", "Our DFT code, r²SCAN+rVV10 single point, 6 runs (4 atoms): from 11 s (98 k-points, spin-polarised) to 41 s (576 k-points, spin-polarised, light settings) on 4 vCPUs (Intel Xeon), summing to 2.9 min.", "Our DFT code, r²SCAN+rVV10 single point, 12 runs (spin-polarised, light settings): from 7 s (8 atoms, 288 k-points) to 43 s (16 atoms, 144 k-points) on 16 vCPUs, summing to 3.8 min.", "Our DFT code, r²SCAN+rVV10 relaxation, 11 runs: from 15 s (8 atoms, 240 k-points, spin-polarised, 2 steps) to 8.8 min (16 atoms, 784 k-points, spin-polarised, 6 steps) on 16 vCPUs (Intel Xeon), summing to 21 min.", "Our DFT code, r²SCAN+rVV10 single point with band energies, 4 runs (4 atoms, 3,136 k-points, spin-polarised): from 21 s (bands at 30 k-points) to 1.7 min (bands at 642 k-points) on 16 vCPUs, summing to 3.5 min.", "Our DFT code, r²SCAN+rVV10 single point with density of states (4 atoms, 1,800 k-points, spin-polarised): 33 s on 16 vCPUs (Intel Xeon).", "Our DFT code, r²SCAN+rVV10+SOC single point with density of states (4 atoms, 1,800 k-points): 2.6 min on 16 vCPUs (Intel Xeon).", "Together these used 8.5 vCPU-hours."]}}